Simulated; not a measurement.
{"formula": "Pt5Ge", "space_group": "C2/m", "property": "electric field gradients and quadrupole couplings", "method": {"name": "r²SCAN", "program": "dft", "known_error": "These runs use's own PAW data, which differ from the ground state's."}, "notes": ["The gradients are for atoms at rest. Vzz is the tensor's principal value of largest size. A coupling is the size of eQVzz/h, for the isotope's tabulated quadrupole moment Q (Stone, IAEA, INDC(NDS)-0833, 2021). A site's number counts its element's sites in the structure's order.", "Spin–orbit coupling is left out, which can move the gradients at and beside Pt. In our tests it moved some heavy elements' by next to nothing, and Bi's in Bi₂Se₃ by over half."], "caution": "Some of these results are doubtful; see the notes after them.", "values": {"sites": {"Pt1": {"Vzz_1e21_V_per_m2": 10.0, "asymmetry": 0.08, "Vzz_axis": "along c (towards a neighbouring Ge)"}, "Pt2": {"Vzz_1e21_V_per_m2": -2.41, "asymmetry": 0.8, "Vzz_axis": "towards a neighbouring Pt"}, "Pt3": {"Vzz_1e21_V_per_m2": -9.65, "asymmetry": 0.34, "Vzz_axis": "at 79° to its shortest bond (to Ge)"}, "Ge": {"Vzz_1e21_V_per_m2": 10.2, "asymmetry": 0.36, "isotope": "73Ge", "quadrupole_coupling_size_MHz": 48.5, "highest_NQR_line_MHz": 8.0}}}, "structure": {"cell": {"a": 8.567, "b": 3.906, "c": 5.602, "beta": 100.91}, "sites": [["Pt", "2a", 0, 0, 0], ["Pt", "4i", 0.3246, 0, 0.1565], ["Pt", "4i", 0.3503, 0, 0.6522], ["Ge", "2c", 0, 0, 0.5]], "relaxed_in": "r²SCAN", "starting_structure": "a guess, made by putting other elements into a known structure and scaling its cell"}, "ground_state": {"method": "r²SCAN", "program": "dft", "energy_above_hull_meV_per_atom": 102, "magnetic_order": "none"}, "notes_on_the_results": {"notes": ["By Löwdin's projections in the DFT code, Pt1's d orbitals hold 8.96 electrons, and dxy + dx²−y² − (dxz + dyz)/2 − dz² is −0.06, with z along the axis of Vzz; Pt2's d orbitals hold 9.01 electrons, and dxy + dx²−y² − (dxz + dyz)/2 − dz² is −0.03, with z along the axis of Vzz; Pt3's d orbitals hold 9.02 electrons, and dxy + dx²−y² − (dxz + dyz)/2 − dz² is −0.03, with z along the axis of Vzz. These counts move charge from anions to cations, so they compare only between sites with like neighbours, and to about 0.03 electron. A positive imbalance makes Vzz more positive, but uneven p orbitals, which aren't counted, often outweigh it.", "The gradient at Pt1, Pt2 and Pt3 is what is left of large parts that cancel.", "At Ge, a coarser mesh of k-points may change the gradient by up to a quarter, or by 0.04 × 10²¹ V/m² where it is small.", "We haven't compared a gradient at Pt1, Pt2 and Pt3 with measurement, so the known error doesn't cover it.", "The remaining notes are on the crystal's structure and ground state.", "Started from a learned potential's guess instead, DFT relaxes the crystal into another form, with space group C2/m and 15.36 Å³ per atom, which is 23 meV per atom lower.", "Another structure of this formula, one built by analogy with a form of Pd₅Ge, in space group C2/m too but with its atoms arranged differently, lies 86 meV per atom below the crystal."]}, "run_times": {"this_property": ["r²SCAN single point with electric field gradients (6 atoms, 4,500 k-points): 76 s on 16 vCPUs (Intel Xeon).", "r²SCAN single point with electric field gradients on a coarser k-mesh as a check (6 atoms, 2,160 k-points): 46 s on 4 vCPUs (Intel Xeon).", "r²SCAN single point (6 atoms, 972 k-points): 40 s on 4 vCPUs (AMD EPYC).", "Together these used 26 vCPU-minutes."]}}